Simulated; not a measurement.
{"formula": "Rb2GeP2", "space_group": "Ibam", "property": "orbital make-up of the electronic states", "method": {"name": "r²SCAN+rVV10, with Löwdin's projections of the states", "program": "our DFT code", "known_error": "In our tests on 61 crystals, our DFT code and VASP agreed within 0.05 eV on a centre and 1 point on a share nine times in ten, but another choice of orbitals often changes a share by 10 to 60% of itself, and typically moves a centre by 0.1 eV, or by 0.3 for an early metal's d and 0.7 for a metal's p."}, "notes": ["Our DFT code projects the states on free atoms' orbitals, made orthogonal by Löwdin's method, and our own script averages over energy, so counts and shares are approximate.", "A shell's centre is the mean energy of the middle 80% of its filled states, over all its element's atoms, and its marks are the means around their 10% and 90% points. Its count includes its share of the bonds, so a formally empty shell has one too.", "Energies are from the valence-band top, and states are counted down to −17 eV. A shell may have gaps between its marks, so its centre is a mean and needn't be a level. Weight in a distant band can pull a mark far out, and the centre too.", "The shares of the highest filled and the lowest empty state are means over any states that are degenerate with them. Those within 0.3 eV can differ, since a flatter band nearby can outweigh that state.", "The rest of the states lies in shells that aren't named, such as most elements' outer s, or in no orbital, as between the atoms. Most metals' empty p shells aren't projected on, so their neighbours' counts and shares take in part of that weight.", "These states are calculated without spin–orbit coupling, which would split Rb 4p.", "The remaining notes are on the crystal's structure and ground state.", "The gap in r²SCAN+rVV10 is typically 20 to 30% too narrow, by our tests."], "structure": {"cell": {"a": 7.103, "b": 13.519, "c": 6.334}, "sites": [["Rb", "8j", 0.1613, 0.3538, 0], ["Ge", "4a", 0, 0, 0.25], ["P", "8j", 0.1645, 0.0957, 0]], "relaxed_in": "r²SCAN+rVV10", "starting_structure": "a calculated one, made by putting other elements into a structure from the Materials Project or the Crystallography Open Database and relaxing it with the learned potential PET-OMat"}, "values": {"filled_shells": {"Rb 4p": {"electrons_per_atom": 6.0, "centre_eV": -11.86, "lower_mark_eV": -12.2, "upper_mark_eV": -11.5}, "Ge 4s": {"electrons_per_atom": 1.3, "centre_eV": -9.38, "lower_mark_eV": -13.1, "upper_mark_eV": -5.5}, "Ge 4p": {"electrons_per_atom": 2.5, "centre_eV": null, "lower_mark_eV": null, "upper_mark_eV": -1.8}, "P 3p": {"electrons_per_atom": 4.1, "centre_eV": -1.93, "lower_mark_eV": -5.5, "upper_mark_eV": -0.5}}, "shares_within_0.3_eV_of_the_valence_band_top_percent": {"P 3p": 96, "the rest": 4}, "shares_within_0.3_eV_of_the_conduction_band_bottom_percent": {"P 3p": 41, "Ge 4s": 24, "Ge 4p": 4, "the rest": 31}, "shares_of_the_highest_filled_state_percent": {"P 3p": 98, "the rest": 2}, "shares_of_the_lowest_empty_state_percent": {"P 3p": 33, "Ge 4s": 22, "Ge 4p": 8, "the rest": 37}}, "ground_state": {"method": "r²SCAN+rVV10", "program": "our DFT code", "energy_above_hull_meV_per_atom": 0, "magnetic_order": "none"}, "notes_on_the_results": {"notes": ["Part of Ge 4p lies far down, among the s bands, which pull its lower mark down to −10.9 eV, and can pull its centre too, which comes out at −5.00 eV, so neither is given as a value.", "The highest energy at which Rb 4p holds most of the states is −11.18 eV, with no empty range between that and the next filled states."]}, "run_times": {"this_property": ["Our DFT code, r²SCAN+rVV10 single point with density of states (10 atoms, 5×5×5 k-mesh, 10×10×10 k-mesh for the density of states): 34 s on 16 vCPUs (Intel Xeon)."]}}